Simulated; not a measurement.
{"formula": "Sr2FeWO6", "space_group": "P-1", "property": "band gap and magnetic moments under pressure", "method": {"name": "r²SCAN+U (U = 2.5 eV on Fe and 3 eV on W), from cells of slightly less and more volume with the shape and atoms relaxed, at 0 K", "program": "dft", "known_error": "In our tests of r²SCAN on nine mostly stiff crystals without moments, the gap's dE/d ln V was on average 1.0 eV from the measured one and its dE/dP 7 meV per GPa, though a soft crystal's error per GPa can be many times that, and those tests say nothing of a magnet's slopes."}, "notes": ["The slopes leave out spin–orbit coupling, which can change them.", "The remaining notes are on the crystal's structure and ground state.", "In our tests on oxides, the gap in r²SCAN with a U missed measured ones by 0.5 eV on average, and was about as often too wide as too narrow.", "r²SCAN+U can choose the wrong magnetic order, or give one to a crystal that really has none.", "With a U, an order of the d orbitals can distort a crystal far more than it really does."], "caution": "Some of these results are doubtful; see the notes after them.", "values": {"gap_slope_with_pressure_meV_per_GPa": null, "gap_slope_with_log_volume_eV": null, "least_direct_gap_slope_with_log_volume_eV": null, "log_moment_slope_with_log_volume": null, "hydrostatic_bulk_modulus_GPa": null}, "structure": {"cell": {"a": 5.563, "b": 5.621, "c": 8.093, "alpha": 90.31, "beta": 90.75, "gamma": 90.05}, "sites": [["Sr", "2i", 0.0021, 0.5013, 0.2501], ["Sr", "2i", 0.4978, 0.9963, 0.2497], ["Fe", "1a", 0, 0, 0], ["Fe", "1h", 0.5, 0.5, 0.5], ["W", "1b", 0, 0, 0.5], ["W", "1e", 0.5, 0.5, 0], ["O", "2i", 0.0045, 0.9685, 0.2635], ["O", "2i", 0.2014, 0.7209, 0.5184], ["O", "2i", 0.217, 0.3002, 0.0078], ["O", "2i", 0.2798, 0.1956, 0.491], ["O", "2i", 0.3029, 0.7759, 0.9806], ["O", "2i", 0.493, 0.5313, 0.2364]], "relaxed_in": "r²SCAN+U (U = 2.5 eV on Fe and 3 eV on W)", "starting_structure": "a calculated one from the Materials Project"}, "ground_state": {"method": "r²SCAN+U", "program": "dft", "energy_above_hull_meV_per_atom": 0, "band_gap_eV": 1.66, "band_gap_with_spin_orbit_eV": 1.63, "magnetic_order": "antiferromagnetic"}, "notes_on_the_results": {"notes": ["Under pressure the cell has a strain that costs next to nothing, so no slope is given.", "Its elastic constants didn't settle whether the structure is mechanically stable, and these results are for it with its symmetry kept.", "The remaining notes are on the crystal's structure and ground state.", "The crystal's relaxation began in space group C2/m with 20 atoms in the primitive cell, and didn't keep that symmetry.", "The lowest calculated mixture of competing phases rests on the fitted energy of Fe, with which that metal's compounds are usually off by 0.1 eV for each of its atoms, and seldom by over 0.3. Alloys and other metal-rich compounds of Fe are left out in r²SCAN+U, and one of them might lower the mixture."]}, "run_times": {"this_property": ["r²SCAN+U relaxation in a fixed cell, 7 runs (40 atoms, 84 k-points, spin-polarised): from 3.3 min (1 step) to 48 min (14 steps) on 16 vCPUs (Intel Xeon), summing to 1.8 h."]}}